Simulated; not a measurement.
{"formula": "SrB2Cl8", "space_group": "C2/c", "property": "spin–orbit splittings at the band edges", "method": {"name": "r²SCAN with spin–orbit coupling", "program": "dft", "known_error": "In our tests on 11 semiconductors with no atom heavier than tellurium, r²SCAN's split-off energies were typically 5% under the measured ones (in Carrier and Wei, arXiv:cond-mat/0403409), while its gaps are usually too narrow, and its spin splittings have had only one test against measurement (Sakano et al., arXiv:1205.3005)."}, "notes": ["The bands, and so the gap, were made self-consistent with spin–orbit coupling, with no atom moved.", "The crystal has an inversion, which with time reversal keeps every level twofold, so no band's spins are split.", "Coordinates of k are in the reciprocal axes of the conventional cell.", "The remaining notes are on the crystal's structure and ground state.", "The gap of a halide in r²SCAN+rVV10 is typically 25 to 35% too narrow, by our tests."], "structure": {"cell": {"a": 15.571, "b": 8.928, "c": 9.802, "beta": 127.92}, "sites": [["Sr", "4e", 0, 0.0402, 0.25], ["B", "8f", 0.1031, 0.2621, 0.0643], ["Cl", "8f", 0.0455, 0.1918, 0.5762], ["Cl", "8f", 0.1109, 0.4417, -0.0077], ["Cl", "8f", 0.1505, 0.2677, 0.2923], ["Cl", "8f", 0.1857, 0.118, 0.0529]], "relaxed_in": "r²SCAN+rVV10", "starting_structure": "a calculated one from the Alexandria database"}, "values": {"r²SCAN_gap_without_the_coupling_eV": 6.03, "r²SCAN_gap_with_the_coupling_eV": 6.03, "valence_top_at": "near k = (0.33, 0.44, −0.17)", "conduction_bottom_at": "near k = (1.08, 0, −0.33)", "valence_spin_splitting_meV": 0, "valence_spin_splitting_coefficient_α_eV_Å": 0, "conduction_spin_splitting_meV": 0, "conduction_spin_splitting_coefficient_α_eV_Å": 0}, "ground_state": {"method": "r²SCAN+rVV10", "program": "dft", "energy_above_hull_meV_per_atom": 37, "magnetic_order": "none"}, "notes_on_the_results": {"notes": ["Without the coupling, neither edge is a threefold level that lies clear of the other bands, so no split-off energy is given."]}, "run_times": {"this_property": ["r²SCAN single point (22 atoms, 24 k-points): 13 s on 4 vCPUs (Intel Xeon).", "r²SCAN single point (22 atoms, 72 k-points): 10 s on 16 vCPUs (Intel Xeon).", "r²SCAN single point with band energies, 3 runs (22 atoms, 24 k-points): from 21 s (bands at 67 k-points) to 23 s (bands at 51 k-points) on 16 vCPUs (Intel Xeon), summing to 65 s.", "r²SCAN+SOC single point with band energies (22 atoms, 24 k-points, with a search for the band edges over many further k-points): 50 s on 16 vCPUs (Intel Xeon).", "Together these used 34 vCPU-minutes."]}}